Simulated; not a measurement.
{"formula": "SrFe4Al8", "space_group": "I4/mmm", "property": "plasma frequency and Fermi velocity", "method": {"name": "r²SCAN", "program": "The DFT code and BoltzTraP2 26.3.1", "known_error": "In our tests on 28 metals, its plasma frequencies missed the measured ones by 13% in the median and were mostly too high, most of all in the magnets Fe and FeSn, at 1.7 and 2.6 times the measured."}, "notes": ["BoltzTraP2 interpolated the bands from 714 irreducible k-points. The sums over the Fermi surface are at 300 K, without spin–orbit coupling. The plasma frequency is Drude's, unscreened. All electrons are taken to have one mean free path λ, which isn't calculated. Correlations that make electrons heavier are left out.", "These are the figures of the magnetic order that is given, and can change much with that order.", "The remaining notes are on the crystal's structure and ground state.", "r²SCAN puts the magnetic metals Cr, Fe and Co too low in energy beside many of their compounds, so one that has been made can seem unstable, most of all where that element is among its competing phases.", "r²SCAN can give a metal moments that are too large, or that the real one lacks, and can choose the wrong order."], "structure": {"cell": {"a": 8.887, "c": 5.052}, "sites": [["Sr", "2a", 0, 0, 0], ["Fe", "8f", 0.25, 0.25, 0.25], ["Al", "8i", 0.343, 0, 0], ["Al", "8j", 0.2694, 0.5, 0]], "relaxed_in": "r²SCAN", "starting_structure": "a calculated one from the Alexandria database"}, "values": {"plasma_frequency_eV": 3.88, "rms_fermi_velocity_1e5_m_per_s": 4.31, "resistivity_times_mean_free_path_1e-16_ohm_m2": 16.2, "lowest_plasma_frequency_eV": 3.31, "highest_plasma_frequency_eV": 4.13, "resistivity_times_mean_free_path_along_best_axis_1e-16_ohm_m2": 14.8, "resistivity_times_mean_free_path_along_worst_axis_1e-16_ohm_m2": 20.2, "spin_polarisation_of_current_percent": 12}, "ground_state": {"method": "r²SCAN", "program": "dft", "energy_above_hull_meV_per_atom": 13, "magnetic_order": "ferromagnetic"}, "notes_on_the_results": {"notes": ["The plasma frequency is 4.13 eV in the ab plane and 3.31 along c, with a root mean square of 3.88.", "The resistivity times λ is 14.8 × 10⁻¹⁶ Ω m² in the ab plane and 20.2 along c, with a harmonic mean of 16.2.", "The mean plasma frequency is 2.90 eV for the majority spin and 2.57 eV for the minority spin, which add in squares. In these sums the two spins have 0.13 and 0.34 states per eV and atom, with root-mean-square velocities of 6.07 and 3.38 × 10⁵ m/s. With one relaxation time, the current's spin polarisation is 12%, in favour of the majority spin."]}, "run_times": {"this_property": ["r²SCAN single point with band energies, 8 runs (13 atoms, 640 k-points, spin-polarised): from 17 s (bands at 46 k-points) to 29 s (bands at 320 k-points) on 16 vCPUs (AMD EPYC), summing to 3.2 min.", "BoltzTraP2, band interpolation and Boltzmann transport, 4 runs (13 atoms, 12 bands): from 7 s (46 irreducible k-points) to 11 s (714 irreducible k-points) on 4 vCPUs (AMD EPYC), summing to 35 s.", "Together these used 54 vCPU-minutes."]}}